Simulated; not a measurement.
{"material": "amorphous SiO₂/largely crystalline HfO₂ with an oxide layer of 75% Th and 25% B", "family": "dipole layers between amorphous silica and largely crystalline hafnia", "design": {"dopant": "B", "codopant": "Th", "share": 75}, "added_cations_1e14_per_cm2": {"B": 1.81, "Th": 5.44}, "method": "Learned potentials made this structure. NEP89 quenched the two films, and PET-MAD relaxed them, and then, with every mass set to 25 u, melted the middle of the stack at 5000 K, held it at 3200 K for 4.5 ps, cooled it to 1400 K in 9 ps and then to 100 K, and relaxed it. r²SCAN at 500 eV (PAW, Γ point, dipole correction) then relaxed it for up to 12 steps, towards 0.12 eV/Å. Atoms tagged 0 stayed where the potentials put them, and those tagged 2 moved as one body. The undoped stacks' and crystalline oxides' values were calculated beforehand in the DFT code, with the same PAW files. A threshold shift is the vacuum step of a blank, which is the same stack with a layer of HfO₂, less this stack's.", "check_against_measurements": "This method missed its check: for six elements, differences between mean shifts were 0.32 V off, where 0.25 was allowed and predicting no change gives 0.44. That supports a large change's direction, and not its size. The other quantities are unchecked. No measured shift was compared for B. No measured shift was compared for Th.", "limits": "There is no silicon channel, gate metal or fixed charge, and the layer was put at the interface by hand. The potentials have no explicit long-range electrostatics. PET-MAD's energies favour large dipoles more than r²SCAN's do, so it probably exaggerates differences between layers. The slab's free faces can set its gap. The melt's height is fixed by an assumed volume for each oxide, which the added thickness mostly repeats.", "note": "This is one small glass. Its step scatters from glass to glass by 0.6 to 1.2 V, depending on the layer, so only the mean of many is a prediction. A state's shares are as the DFT code divides it among the atoms, and another division would give other shares.", "zero_of_the_shifts": "The blank only adds HfO₂ to HfO₂, which should shift nothing, yet its vacuum step lies 0.26 ± 0.05 V from that of the stack with no layer, for an unknown cause. So the zero of these shifts is unsure by about that much, and those from the blank were mostly more negative than the measured ones.", "threshold_shift_of_all_cells_V": {"mean": -0.376, "standard_error": 0.064, "cells": 128, "mean_from_the_stack_with_no_layer": -0.111}, "r2SCAN": {"vacuum_step_hafnia_less_silica_eV": -0.918, "slab_gap_eV": 3.836, "highest_filled_state_shares": {"O": 0.93, "Si": 0.0, "Hf": 0.03, "Th": 0.04, "B": 0.0}, "lowest_empty_state_shares": {"O": 0.44, "Si": 0.0, "Hf": 0.54, "Th": 0.03, "B": 0.0}, "threshold_shift_V": -0.742, "largest_force_left_eV_per_angstrom": 0.106, "dopants": {"B": {"effective_coordination_number": 2.95, "oxygen_bond_angstrom": 1.366, "share_of_its_oxygens_on_Si": 0.33, "share_of_its_oxygens_on_Hf": 0.17}, "Th": {"effective_coordination_number": 5.63, "oxygen_bond_angstrom": 2.332, "share_of_its_oxygens_on_Si": 0.21, "share_of_its_oxygens_on_Hf": 0.64}}, "Si_O_Si_bridges": 43, "oxygens_on_one_Si": 10, "O_O_bonds": 0}, "structure_from_the_learned_potentials": {"cell_angstrom": [10.5, 10.5, 30.0], "elements": "O O O O O O Si O O O O Si O Si O O O O O O Si Si O O O Si O O Si Si O O Si O O O Si Si O O O Si O Si O Si O O O O O Si Si Si O O Si Si O Si O Si O Si O O O Si O O O Si O Hf Hf O O Hf O Hf Hf O O Hf O O Hf O O O O O Hf Hf Hf O O O O O O Hf O Hf O O O Hf O Hf O Hf Hf Hf O O Hf O O O O O O Hf O O O O O O O O Hf O O O Hf Hf O O Hf Hf O O O Th O O Th O B Th O O O O O O O O O O O B Th Th Th", "tags": "01110010100100101010101110010100001011001011010001100111001001001101110112221122112222222111111122212222122211122111112121111222112112212122211111111111111111111111111", "positions_angstrom": [[5.513, 0.102, 5.81], [9.575, 0.61, 10.032], [10.459, 6.563, 12.413], [6.178, 6.907, 10.53], [1.048, 9.253, 6.573], [4.401, 6.578, 8.698], [4.348, 3.291, 9.915], [0.268, 1.223, 5.769], [5.484, 0.568, 12.953], [9.171, 1.807, 7.755], [7.974, 6.078, 5.641], [2.914, 1.251, 11.433], [6.774, 4.021, 6.619], [9.333, 6.546, 8.382], [10.173, 1.071, 12.55], [2.059, 8.61, 8.887], [9.678, 8.949, 11.479], [5.366, 3.629, 8.7], [9.381, 6.748, 9.986], [2.837, 3.448, 9.26], [5.131, 7.676, 9.594], [8.251, 4.642, 6.419], [4.766, 4.229, 11.162], [8.046, 6.958, 12.296], [4.187, 3.774, 13.694], [6.03, 10.327, 8.824], [4.247, 4.987, 6.656], [6.279, 0.006, 10.401], [10.263, 1.562, 8.907], [2.544, 8.763, 10.429], [8.074, 7.434, 7.828], [4.642, 2.486, 6.402], [9.298, 1.867, 6.135], [9.106, 3.44, 5.697], [1.456, 1.63, 14.917], [2.879, 0.58, 6.309], [6.393, 10.172, 11.986], [1.443, 6.131, 11.944], [4.71, 0.629, 8.283], [7.489, 8.835, 5.714], [4.426, 1.044, 15.043], [4.408, 0.924, 6.693], [1.998, 7.566, 11.37], [0.771, 0.167, 15.228], [7.22, 0.104, 7.77], [5.374, 4.29, 12.706], [5.75, 8.758, 8.587], [9.016, 5.047, 7.808], [2.831, 7.26, 6.753], [1.899, 2.59, 11.526], [2.305, 10.32, 10.952], [1.318, 0.357, 6.689], [1.547, 7.996, 7.48], [1.535, 3.586, 10.219], [2.164, 5.31, 13.108], [1.317, 5.101, 10.668], [7.268, 7.373, 6.394], [4.265, 6.544, 7.076], [6.13, 8.645, 12.457], [5.257, 3.793, 7.088], [1.049, 0.831, 8.226], [6.466, 7.081, 12.113], [5.643, 7.14, 6.434], [7.098, 10.354, 6.158], [4.184, 1.778, 10.58], [4.139, 8.554, 10.519], [0.276, 7.023, 7.762], [9.446, 0.061, 11.564], [5.7, 5.925, 12.96], [0.223, 2.979, 9.539], [8.124, 0.929, 5.497], [9.387, 7.345, 11.501], [2.407, 4.4, 20.873], [0.413, 1.859, 24.073], [0.414, 7.114, 24.071], [5.666, 3.012, 24.494], [2.227, 3.772, 15.857], [7.163, 1.096, 20.271], [9.167, 8.263, 24.496], [9.164, 9.699, 22.967], [1.53, 2.152, 17.06], [1.602, 2.004, 19.438], [2.158, 8.261, 24.497], [7.413, 7.115, 24.076], [7.413, 0.61, 22.486], [3.912, 0.609, 22.484], [2.163, 4.448, 22.974], [5.664, 8.263, 24.503], [9.164, 5.821, 24.444], [7.331, 7.267, 18.814], [5.3, 1.972, 20.008], [4.486, 7.682, 19.474], [5.785, 8.646, 18.113], [0.407, 0.666, 20.451], [9.029, 8.652, 19.319], [4.23, 9.95, 18.036], [7.417, 3.336, 22.679], [3.913, 5.861, 22.489], [0.416, 5.852, 22.491], [0.897, 9.183, 14.682], [0.415, 3.326, 22.682], [3.913, 7.112, 24.075], [5.66, 0.572, 24.441], [2.162, 9.697, 22.966], [6.613, 10.121, 16.923], [0.413, 8.576, 22.673], [2.166, 5.819, 24.445], [5.665, 4.452, 22.97], [9.147, 4.592, 20.804], [3.439, 2.904, 19.785], [3.415, 2.376, 17.817], [5.663, 9.7, 22.972], [9.167, 4.45, 22.973], [7.534, 5.831, 20.305], [2.064, 7.024, 20.319], [5.381, 7.012, 16.843], [2.185, 3.384, 13.873], [7.345, 1.74, 15.581], [2.161, 3.008, 24.502], [0.254, 9.881, 19.001], [3.914, 3.335, 22.685], [8.438, 7.106, 15.806], [7.774, 4.614, 18.628], [3.845, 6.037, 20.414], [5.448, 4.132, 16.489], [9.162, 0.569, 24.44], [3.914, 8.583, 22.686], [0.413, 0.602, 22.488], [2.069, 9.972, 20.838], [0.341, 4.557, 18.781], [7.412, 5.862, 22.492], [8.669, 4.26, 15.151], [8.488, 0.596, 16.866], [9.164, 3.011, 24.499], [5.662, 5.821, 24.444], [5.688, 5.079, 20.817], [7.414, 1.866, 24.069], [0.334, 5.982, 20.193], [7.412, 8.583, 22.685], [2.162, 0.567, 24.438], [3.912, 1.862, 24.07], [9.29, 3.343, 18.973], [7.562, 1.756, 18.373], [9.173, 9.928, 20.904], [3.226, 1.232, 13.036], [8.514, 2.298, 13.759], [9.026, 9.235, 17.334], [6.899, 9.768, 19.618], [0.029, 7.629, 16.175], [7.912, 0.21, 12.263], [4.409, 0.925, 13.726], [5.379, 1.538, 16.964], [1.412, 0.146, 16.789], [9.137, 7.106, 20.673], [6.747, 3.446, 12.883], [3.8, 4.747, 18.834], [0.038, 3.704, 13.891], [9.658, 0.569, 15.206], [0.018, 7.334, 18.596], [0.178, 5.556, 15.439], [2.324, 7.231, 17.07], [9.138, 1.929, 20.389], [10.02, 2.167, 17.446], [9.981, 4.579, 14.829], [3.626, 5.454, 16.674], [2.344, 8.861, 18.818], [7.219, 5.594, 16.583]]}, "structure_after_r2SCAN": {"cell_angstrom": [10.5, 10.5, 30.0], "elements": "O O O O O O Si O O O O Si O Si O O O O O O Si Si O O O Si O O Si Si O O Si O O O Si Si O O O Si O Si O Si O O O O O Si Si Si O O Si Si O Si O Si O Si O O O Si O O O Si O Hf Hf O O Hf O Hf Hf O O Hf O O Hf O O O O O Hf Hf Hf O O O O O O Hf O Hf O O O Hf O Hf O Hf Hf Hf O O Hf O O O O O O Hf O O O O O O O O Hf O O O Hf Hf O O Hf Hf O O O Th O O Th O B Th O O O O O O O O O O O B Th Th Th", "tags": "01110010100100101010101110010100001011001011010001100111001001001101110112221122112222222111111122212222122211122111112121111222112112212122211111111111111111111111111", "positions_angstrom": [[5.513, 0.102, 5.81], [9.56, 0.579, 9.98], [10.505, 6.545, 12.392], [6.207, 6.941, 10.519], [1.048, 9.253, 6.573], [4.401, 6.578, 8.698], [4.351, 3.321, 9.914], [0.268, 1.223, 5.769], [5.615, 0.664, 12.911], [9.171, 1.807, 7.755], [7.974, 6.078, 5.641], [2.964, 1.27, 11.417], [6.774, 4.021, 6.619], [9.333, 6.546, 8.382], [10.287, 1.103, 12.426], [2.059, 8.61, 8.887], [9.778, 8.944, 11.439], [5.366, 3.629, 8.7], [9.392, 6.733, 9.982], [2.837, 3.448, 9.26], [5.132, 7.68, 9.596], [8.251, 4.642, 6.419], [4.772, 4.305, 11.12], [8.091, 7.016, 12.279], [4.328, 3.809, 13.642], [6.03, 10.327, 8.824], [4.247, 4.987, 6.656], [6.326, 0.028, 10.384], [10.263, 1.562, 8.907], [2.559, 8.797, 10.417], [8.074, 7.434, 7.828], [4.642, 2.486, 6.402], [9.298, 1.867, 6.135], [9.106, 3.44, 5.697], [1.621, 1.759, 14.797], [2.879, 0.58, 6.309], [6.48, 10.216, 11.971], [1.504, 6.162, 11.916], [4.71, 0.629, 8.283], [7.489, 8.835, 5.714], [4.558, 1.168, 14.986], [4.408, 0.924, 6.693], [1.996, 7.61, 11.343], [0.957, 0.293, 15.082], [7.22, 0.104, 7.77], [5.465, 4.356, 12.627], [5.75, 8.758, 8.587], [9.016, 5.047, 7.808], [2.831, 7.26, 6.753], [1.962, 2.617, 11.529], [2.332, 10.36, 10.908], [1.318, 0.357, 6.689], [1.547, 7.996, 7.48], [1.548, 3.589, 10.229], [2.333, 5.412, 13.044], [1.336, 5.109, 10.659], [7.268, 7.373, 6.394], [4.265, 6.544, 7.076], [6.163, 8.699, 12.443], [5.257, 3.793, 7.088], [1.049, 0.831, 8.226], [6.512, 7.144, 12.096], [5.643, 7.14, 6.434], [7.098, 10.354, 6.158], [4.234, 1.812, 10.569], [4.149, 8.567, 10.517], [0.276, 7.023, 7.762], [9.522, 0.052, 11.522], [5.749, 5.989, 12.945], [0.226, 2.966, 9.568], [8.124, 0.929, 5.497], [9.444, 7.352, 11.489], [2.576, 4.555, 20.662], [0.565, 2.027, 23.855], [0.566, 7.282, 23.853], [5.818, 3.18, 24.277], [2.375, 3.901, 15.771], [7.379, 1.221, 20.085], [9.319, 8.432, 24.278], [9.316, 9.867, 22.749], [1.729, 2.271, 16.958], [1.798, 2.127, 19.243], [2.311, 8.43, 24.279], [7.565, 7.284, 23.858], [7.565, 0.778, 22.269], [4.065, 0.778, 22.267], [2.316, 4.616, 22.756], [5.816, 8.431, 24.286], [9.316, 5.99, 24.227], [7.48, 7.414, 18.589], [5.51, 2.129, 19.803], [4.649, 7.801, 19.21], [5.967, 8.815, 17.858], [0.572, 0.799, 20.236], [9.175, 8.779, 19.124], [4.435, 10.118, 17.856], [7.569, 3.504, 22.462], [4.066, 6.029, 22.271], [0.569, 6.021, 22.274], [1.101, 9.331, 14.491], [0.567, 3.495, 22.464], [4.065, 7.28, 23.858], [5.813, 0.74, 24.223], [2.315, 9.865, 22.748], [6.804, 10.292, 16.703], [0.566, 8.745, 22.455], [2.318, 5.988, 24.228], [5.817, 4.62, 22.752], [9.29, 4.744, 20.587], [3.643, 3.062, 19.595], [3.63, 2.499, 17.662], [5.815, 9.868, 22.754], [9.319, 4.618, 22.756], [7.686, 5.976, 20.072], [2.215, 7.177, 20.077], [5.56, 7.201, 16.555], [2.327, 3.469, 13.81], [7.558, 1.917, 15.422], [2.314, 3.177, 24.285], [0.431, 9.97, 18.831], [4.066, 3.503, 22.467], [8.624, 7.265, 15.542], [7.954, 4.774, 18.392], [3.997, 6.186, 20.184], [5.617, 4.339, 16.304], [9.315, 0.737, 24.222], [4.067, 8.752, 22.469], [0.565, 0.771, 22.27], [2.247, 10.144, 20.639], [0.526, 4.664, 18.601], [7.565, 6.03, 22.274], [8.85, 4.413, 14.972], [8.687, 0.728, 16.69], [9.316, 3.179, 24.282], [5.814, 5.989, 24.226], [5.841, 5.228, 20.6], [7.566, 2.034, 23.851], [0.49, 6.127, 19.965], [7.565, 8.752, 22.467], [2.314, 0.735, 24.22], [4.065, 2.03, 23.852], [9.45, 3.492, 18.781], [7.76, 1.902, 18.189], [9.297, 10.108, 20.686], [3.333, 1.217, 12.989], [8.675, 2.44, 13.606], [9.202, 9.371, 17.148], [7.076, 9.913, 19.39], [0.192, 7.778, 15.995], [8.011, 0.198, 12.23], [4.531, 0.999, 13.677], [5.614, 1.764, 16.827], [1.584, 0.254, 16.643], [9.278, 7.256, 20.482], [6.865, 3.559, 12.708], [3.948, 4.901, 18.608], [0.209, 3.82, 13.735], [9.845, 0.692, 15.046], [0.114, 7.414, 18.368], [0.378, 5.679, 15.281], [2.479, 7.43, 16.862], [9.333, 2.088, 20.2], [10.208, 2.277, 17.291], [10.172, 4.718, 14.669], [3.786, 5.668, 16.444], [2.57, 9.039, 18.628], [7.395, 5.768, 16.334]]}, "run_times": ["melt and quench of 2 cells with the learned potential PET-MAD, 64 runs (167 atoms): 2,367 to 5,486 s each on 4 vCPUs (AMD EPYC, Intel Xeon).", "r²SCAN relaxation, 128 runs (167 atoms): 151 to 1,305 s each on 16 vCPUs (AMD EPYC, Intel Xeon).", "HSE06 single point, 4 runs (167 atoms): 779 to 1,494 s each on 16 vCPUs (AMD EPYC, Intel Xeon)."]}